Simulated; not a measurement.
{"material": "amorphous Si₆₂Al₂₂Ca₁₆ oxide", "nominal_atomic_percent": {"Al": 8.06, "Ca": 5.86, "O": 63.37, "Si": 22.71}, "how_its_cells_were_made": "The learned potential PET-MAD-S 1.6 cooled 6 melts of about 100 atoms (starting temperature 3800 to 4300 K) at 84 to 94 K/ps, with its pressure corrected to DFT's, to 45% of their starting temperature, and then to 300 K in a few ps. VASP, in r²SCAN+rVV10 without spin, then relaxed each glass's atoms and volume at 0 K. Springs kept the hot anions from pairing. So fast a quench leaves more disorder than a real glass has, and the composition may really crystallise or unmix.", "cell": "Number 1 of 6. One cell's values scatter about the glass's.", "atoms_in_the_cell": {"Al": 8, "Ca": 6, "O": 64, "Si": 23}, "structure": {"method": "A learned potential's quench, last relaxed in r²SCAN+rVV10 by our DFT code.", "cubic_cell_side_angstrom": 11.012, "positions_angstrom": {"Al": [[1.95, 2.75, 8.32], [5.11, 10.65, 1.34], [2.14, 8.58, 0.61], [10.61, 7.48, 9.0], [9.65, 10.46, 2.88], [5.91, 0.64, 7.13], [0.48, 0.67, 7.37], [0.11, 8.19, 3.02]], "Ca": [[7.06, 1.7, 3.63], [5.31, 4.39, 2.09], [1.53, 5.76, 2.34], [7.49, 8.97, 8.85], [2.36, 10.12, 3.62], [7.52, 5.36, 8.85]], "O": [[3.07, 3.78, 7.55], [4.46, 5.39, 10.19], [1.48, 4.35, 0.71], [7.53, 7.14, 7.38], [2.82, 8.62, 6.22], [8.17, 6.1, 4.95], [3.81, 0.34, 2.33], [0.51, 3.67, 8.58], [10.47, 4.41, 6.23], [0.16, 9.92, 3.52], [4.63, 1.78, 6.94], [3.4, 2.88, 1.69], [2.18, 3.87, 4.9], [1.1, 7.81, 8.23], [7.19, 8.52, 5.09], [1.52, 1.0, 8.86], [3.46, 8.77, 1.8], [5.66, 3.03, 10.83], [9.47, 0.71, 1.72], [9.64, 8.03, 5.87], [3.19, 3.08, 10.0], [1.57, 1.81, 6.53], [5.21, 8.08, 9.65], [8.36, 10.75, 4.01], [0.95, 7.8, 1.56], [8.58, 2.62, 5.64], [9.48, 8.89, 2.03], [4.6, 10.43, 10.7], [1.68, 7.81, 4.01], [10.37, 6.61, 3.38], [4.79, 4.21, 5.69], [8.6, 10.1, 10.81], [3.19, 9.46, 8.6], [3.55, 6.89, 8.15], [7.22, 3.19, 1.91], [6.28, 0.05, 5.5], [8.47, 10.18, 6.61], [7.26, 1.55, 7.71], [0.23, 10.16, 6.62], [9.38, 4.24, 3.72], [5.84, 9.42, 2.36], [7.56, 7.99, 0.42], [9.99, 5.89, 8.5], [4.97, 2.47, 3.61], [3.04, 6.15, 5.64], [4.29, 8.02, 4.1], [9.69, 8.84, 8.35], [5.54, 6.88, 1.85], [2.83, 7.35, 10.63], [5.69, 10.29, 8.27], [8.1, 1.77, 10.71], [6.95, 5.51, 11.0], [8.85, 3.66, 8.07], [0.0, 2.42, 4.55], [10.02, 7.75, 10.63], [1.58, 1.62, 0.41], [2.41, 1.5, 3.96], [5.46, 3.86, 8.36], [1.52, 10.06, 10.89], [7.97, 6.12, 2.34], [6.31, 0.89, 1.35], [3.68, 5.24, 3.33], [10.49, 0.68, 10.26], [9.96, 1.4, 7.51]], "Si": [[1.55, 2.41, 5.02], [9.16, 0.61, 0.15], [7.03, 6.61, 1.11], [4.01, 6.88, 9.7], [2.58, 8.17, 7.78], [9.89, 9.33, 6.83], [2.31, 3.05, 0.48], [2.95, 7.59, 4.96], [4.69, 3.83, 9.81], [9.86, 3.47, 5.04], [10.33, 4.44, 7.88], [8.09, 7.4, 5.9], [8.99, 5.83, 3.56], [4.81, 8.21, 2.54], [9.05, 8.65, 0.49], [4.62, 9.64, 9.33], [4.52, 3.37, 7.05], [1.07, 0.49, 10.4], [3.5, 4.82, 4.86], [8.63, 2.2, 7.28], [3.71, 1.82, 2.92], [6.87, 2.25, 0.67], [7.54, 10.09, 5.24]]}}, "density": {"method": "The volume that VASP's r²SCAN+rVV10 gave after the learned potential's quench.", "known_error": "It was 4% from the measured density (root mean square) in 45 oxide glasses and dense films.", "g_per_cm3": 2.64}, "thermal_conductivity": {"method": "Calculated by the harmonic theory of Allen and Feldman, in r²SCAN+rVV10 without spin, by our plane-wave PAW DFT code. That relaxed the cell's atoms again at its volume, to 0.003 eV/Å, and found its force constants by perturbation theory, at 500 eV and Γ. They were interpolated to 4×4×4 wavevectors, with the long-ranged forces of the Born charges. A mode's diffusivity sums its couplings to the others by the heat flux, and we gave that sum's delta function a Gaussian's standard deviation of 1.4 meV, which is four spacings of the lower half of the modes. The modes have Bose–Einstein statistics, and the structure is frozen at every temperature. Anharmonicity, the long free paths of sound waves, any electrons' heat and a film's interfaces are left out.", "known_error": "It usually reads low, and it failed its check on films. For about 55 bulk oxide glasses at room temperature, it gave a median 0.8 of the measured value, and 0.65 to 1.1 for eight in ten. About a quarter of those were measured as diffusivities, which we multiplied by our own heat capacities. For 19 oxide and nitride films the median was 0.8 too, but that range was 0.5 to 1.6, and it predicted the changes between one laboratory's films no better than assuming none. In–Zn and In–Ga–Zn oxides read 0.45 to 0.75, and no oxide of Hf or Zr could be checked. Other temperatures are nearly unchecked, and the cold values can be much lower still, as Si₃N₄'s was at 100 K.", "at_300_k_w_per_m_k": 0.928, "along_x_y_and_z_at_300_k_w_per_m_k": [0.897, 0.941, 0.946], "by_temperature_w_per_m_k": {"100 K": 0.464, "150 K": 0.647, "200 K": 0.772, "250 K": 0.862, "300 K": 0.928, "400 K": 1.02, "500 K": 1.07, "600 K": 1.11}}, "dielectric_response": {"method": "Perturbation theory in r²SCAN+rVV10 by our DFT code, on a shifted 2×2×2 mesh, with the ions' part from the harmonic modes at Γ. One soft mode can dominate that part in a cell.", "known_error": "These weren't themselves checked against measurements. In 356 oxide cells both constants were a median 2% above those of a method in VASP, whose static constant erred by about 25% against measured oxides. That one was 1.6 to 1.8 times too high for five of nine films with much La or Zr, and only 0.4 to 0.6 of the four highest measured constants, those of Nb₂O₅, SrTa₂O₆, LaLuO₃ and a bismuth borate.", "electronic_dielectric_constant": 2.47, "static_dielectric_constant": 6.45, "mean_born_charges_e": {"Al": 2.74, "Ca": 2.37, "O": -1.69, "Si": 3.14}}, "run_times": ["r²SCAN+rVV10 relaxation, perturbation theory with a field and Allen–Feldman sums in our DFT code (101 atoms): 394 s on 16 vCPUs (AMD EPYC)."]}